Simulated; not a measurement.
{"formula": "Sr2CoWO6", "space_group": "P2_1/c", "property": "surface energy and band edges", "of": {"face": "(0 0 1)", "terminations": ["O, with 2 Sr at 0.09 Å beneath it as cut", "2 O, with CoW at 0.22 Å beneath it as cut"]}, "method": {"name": "r²SCAN+U (U = 2.3 eV on Co and 3 eV on W) on a slab, with HSE06 for the band edges that are marked so", "program": "dft", "known_error": "Magnets with a gap are untested, and on ten faces of other crystals ionisation energies were on average 0.8 eV too low in r²SCAN and 0.4 eV off in HSE06, and up to 1.7 and 1.1 too low. No slab in those tests had a U."}, "notes": ["The slab was started in the crystal's magnetic order, and no other was tried at the face.", "The band edges are the crystal's own, and leave out the face's states in the gap, which either side may hold.", "The moments are sizes, for each element's outermost atoms, however deep those lie. Each is within a sphere whose radius is about 0.4 of its atom's shortest bond, so a change in that bond at the face changes the value by that alone.", "The cut breaks 22.2 Sr–O (2.56 to 3.15 Å), 3.2 Co–O (2.09 Å) and 3.2 W–O (1.92 Å) bonds per nm², besides 3.2 Sr–O (3.17 Å) contacts, for the two new faces together.", "The slab's two sides differ, so its energy and stress are their means, and any pair of numbers is in the order of the terminations.", "The slab is bare and stoichiometric. A learned potential (PET-OMat) chose its cut and starting positions, from which r²SCAN+U relaxed it, with its middle held. A reconstruction may have been missed.", "The values leave out spin–orbit coupling.", "The remaining notes are on the crystal's structure and ground state.", "In our tests on oxides, the gap in r²SCAN with a U missed measured ones by 0.5 eV on average, and was about as often too wide as too narrow.", "r²SCAN+U can choose the wrong magnetic order, or give one to a crystal that really has none."], "caution": "Some of these results are doubtful; see the notes after them.", "values": {"mean_surface_energy_J_per_m2": 1.28, "ionisation_energy_eV": [3.84, 5.87], "electron_affinity_eV": [1.19, 3.23], "ionisation_energy_hse06_eV": [4.26, 6.33], "electron_affinity_hse06_eV": [0.91, 2.98], "filled_surface_states_above_valence_top_eV": 0.38, "mean_tensile_surface_stress_averaged_over_directions_N_per_m": 1.8, "outer_atoms_move_out_from_slab_middle_A": [{"O": 0.04}, {"O": -0.07}], "moment_within_spheres_of_topmost_atoms_μB": [{"Co": 2.57}, {"Co": 2.61}], "their_moment_within_spheres_in_the_crystal_μB": [{"Co": 2.62}, {"Co": 2.62}]}, "structure": {"cell": {"a": 5.621, "b": 5.612, "c": 9.708, "beta": 125.27}, "sites": [["Sr", "4e", 0.253, 0.0199, 0.7499], ["Co", "2a", 0, 0, 0], ["W", "2d", 0.5, 0, 0.5], ["O", "4e", 0.208, 0.0077, 0.2609], ["O", "4e", 0.2645, 0.7162, 0.0266], ["O", "4e", 0.3146, 0.2363, 0.0284]], "relaxed_in": "r²SCAN+U (U = 2.3 eV on Co and 3 eV on W)", "starting_structure": "a measured one from the Crystallography Open Database", "slab": {"atoms": 120, "thickness_A": 23.8, "surface_cell": {"a": 5.61, "b": 11.24, "gamma": 90.0}}}, "ground_state": {"method": "r²SCAN+U", "program": "dft", "energy_above_hull_meV_per_atom": 0, "magnetic_order": "antiferromagnetic"}, "notes_on_the_results": {"notes": ["In HSE06 the crystal and the slab may have their open shells in different states, so its band edges are less sure.", "In the slab's middle, the orbitals that have a U started from the crystal's own filling. Near its faces they went on from a thinner slab's, which had started from that too. The free atoms were slightly shaken. Some or all of the outer Co ions ended in another filling than the crystal's. The outer ions' other fillings weren't searched, and one may lie lower.", "Another cut of this face gives 1.31 J/m²."]}, "run_times": {"this_property": ["The learned potential PET-OMat, first guess at the structure, which DFT may not use (40 atoms): 10 s on 4 vCPUs (Intel Xeon).", "The learned potential PET-OMat, screening and relaxations of candidate slabs, 5 runs: from 91 s (at most 96 atoms, 1 face) to 18 min (at most 200 atoms, 9 faces) on 16 vCPUs, summing to 26 min.", "r²SCAN+U relaxation in a fixed cell, 11 runs (spin-polarised): from 1.8 min (40 atoms, 40 k-points, 5 steps) to 12 min (80 atoms, 6 k-points, cell with vacuum, 9 steps) on 16 vCPUs (Intel Xeon), summing to 67 min.", "r²SCAN+U single point, 16 runs (spin-polarised): from 20 s (40 atoms, 45 k-points) to 10 min (120 atoms, 8 k-points, cell with vacuum) on 16 vCPUs (Intel Xeon), summing to 59 min.", "r²SCAN+U single point with band energies, 5 runs (spin-polarised): from 22 s (40 atoms, 18 k-points, bands at 1 k-point) to 25 min (120 atoms, 8 k-points, bands at 22 k-points, cell with vacuum) on 16 vCPUs, summing to 62 min.", "HSE06 single point with band energies (40 atoms, 18 k-points, bands at 3 k-points, spin-polarised): 2.0 min on 32 vCPUs (AMD EPYC).", "HSE06 single point, 3 runs (80 atoms, spin-polarised, cell with vacuum): from 97 min (3 k-points) to 6.1 h (6 k-points) on 32 vCPUs, summing to 14 h.", "HSE06 single point, with its SCF unconverged, 2 runs (80 atoms, spin-polarised, cell with vacuum): 13 min (3 k-points) and 14 min (6 k-points) on 32 vCPUs.", "HSE06 single point, unfinished (80 atoms, 6 k-points, spin-polarised, cell with vacuum): 8.3 h on 32 vCPUs (Intel Xeon).", "Together these used 773 vCPU-hours.", "These runs were for 4 cuts of its faces together."]}}